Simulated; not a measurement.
{"formula": "Ca5V3O12F", "space_group": "P-1", "property": "refractive index and optical absorption", "method": {"name": "r²SCAN by independent particles, moved to HSE06's gap, without excitons, local fields, phonons or spin–orbit coupling", "program": "dft", "known_error": "In our tests on 54 crystals with direct gaps over 1.2 eV, it missed the refractive index measured below the gap by 3% on average, while Abbe numbers were about a quarter too high, and absorption near the edge was often only half the measured."}, "notes": ["The onsets share the error of HSE06's gap. In our tests on 35 oxides of early transition metals to which it gave over 4 eV, HSE06's gap was always wider than the measured one, mostly an edge of absorption, by 1.0 eV on average.", "Coordinates of k are in the reciprocal axes of the conventional cell.", "The remaining notes are on the crystal's structure and ground state.", "In our tests on thirteen oxides of pentavalent V, the gap in r²SCAN was from 13% narrower than the measured one to 30% wider, and more often wider."], "values": {"refractive_index_at_long_wavelengths": 1.9, "electronic_permittivity": 3.61, "refractive_index_at_589_nm": 1.94, "refractive_index_at_589_nm_by_polarisation": {"at 29° from a": 1.93, "at 33° from b": 1.94, "at 25° from c": 1.95}, "birefringence_at_long_wavelengths": 0.024, "birefringence_at_589_nm": 0.026, "abbe_number": 32, "onset_of_direct_absorption_at_1_per_μm_eV": 5.56, "onset_above_band_gap_eV": 0.02, "onset_of_direct_absorption_at_10_per_μm_eV": 5.64, "direct_absorption_at_589_nm_per_μm": 0, "efficiency_of_an_ideal_solar_cell_0.5_μm_thick_by_direct_absorption_percent": 0.0}, "structure": {"cell": {"a": 6.992, "b": 9.619, "c": 9.676, "alpha": 119.82, "beta": 91.01, "gamma": 90.43}, "sites": [["Ca", "2i", 0.0029, 0.1609, 0.3061], ["Ca", "2i", 0.2393, 0.7348, 0.0028], ["Ca", "2i", 0.2502, 0.2591, 0.7564], ["Ca", "2i", 0.2613, 0.4971, 0.2436], ["Ca", "2i", 0.4981, 0.1613, 0.3474], ["V", "2i", 0.2386, 0.524, 0.6322], ["V", "2i", 0.2417, 0.8692, 0.3961], ["V", "2i", 0.2705, 0.1018, 0.9727], ["O", "2i", 0.0413, 0.6038, 0.7451], ["O", "2i", 0.0631, 0.1502, 0.9153], ["O", "2i", 0.0732, 0.7233, 0.2985], ["O", "2i", 0.2131, 0.9703, 0.5997], ["O", "2i", 0.2219, 0.3216, 0.5118], ["O", "2i", 0.2453, 0.9879, 0.3118], ["O", "2i", 0.2792, 0.1924, 0.176], ["O", "2i", 0.2749, 0.8955, 0.8746], ["O", "2i", 0.2748, 0.6247, 0.529], ["O", "2i", 0.4157, 0.5618, 0.7686], ["O", "2i", 0.4474, 0.1696, 0.9018], ["O", "2i", 0.452, 0.7714, 0.3664], ["F", "2i", 0.2462, 0.4919, 1.0016]], "relaxed_in": "r²SCAN", "starting_structure": "a measured one from the Crystallography Open Database"}, "ground_state": {"method": "r²SCAN", "program": "dft", "energy_above_hull_meV_per_atom": 0, "magnetic_order": "none"}, "notes_on_the_results": {"notes": ["Every transition is moved up by 1.25 eV, which makes the least direct gap 5.54 eV, as in HSE06. That is also its band gap.", "The transition across r²SCAN's least direct gap, at the zone-boundary point k = (0.5, −0.5, 0), is weak: its Kane energy 2|p|²/m is 0.07 eV, as a mean over polarisations. That is summed over the 2 transitions within about 0.03 eV of the lowest. The first transition at that point whose mean Kane energy is 1 eV or more lies 0.35 eV higher. But absorption is strong just above that gap, so the transition across the least direct gap doesn't describe the edge.", "The polarisations' onsets lie close together: their spread, from where one reaches 1 per μm to where all do, is 0.04 eV.", "Up to 13 eV, the mean ε₂, smoothed, has peaks of 4.8 at 6.1 eV and 5.5 at 8.9 eV."]}, "run_times": {"this_property": ["HSE06 single point with band energies (42 atoms, 12 k-points, bands at 7 k-points): 91 s on 16 vCPUs (AMD EPYC).", "r²SCAN single point with independent-particle optics, 2 runs (42 atoms, 36 k-points): 41 s (1 k-point for the optics, 151 empty bands) and 22 min (202 empty bands) on 16 vCPUs (AMD EPYC).", "Together these used 6.4 vCPU-hours."]}}